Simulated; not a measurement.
{"formula": "RbHgRuBr6", "space_group": "P312", "property": "Bader charges", "method": {"name": "r²SCAN+rVV10, with Bader's analysis of the density", "program": "our DFT code", "known_error": "In our tests on over 100 crystals, our DFT code's and VASP's mean charges of an element differed by 0.01 e in the median, and by about 0.3 e at most, in perchlorates, where our DFT code's match a calculation with all the electrons."}, "notes": ["A Bader charge is not an oxidation state: in a salt it's usually smaller, and in an alloy it also counts how the atoms share the space.", "Our own script averages the atoms' charges, and gives any maximum of the density on a bond between two like atoms of a non-metal or metalloid to those atoms.", "The values leave out spin–orbit coupling.", "The remaining notes are on the crystal's structure and ground state.", "Without a U, the gap in r²SCAN+rVV10 of a compound with moments on an open d shell can be several times too narrow.", "The magnetic orders were compared without spin–orbit coupling, which is strong on Ru, and can change which is lowest.", "r²SCAN+rVV10 can choose the wrong magnetic order, or give one to a crystal that really has none."], "values": {"mean_charges_e": {"Rb": 0.86, "Hg": 0.75, "Ru": 0.98, "Br": -0.43}, "mean_basin_volumes_Å3": {"Rb": 29.1, "Hg": 21.8, "Ru": 14.6, "Br": 36.7}}, "structure": {"cell": {"a": 6.952, "c": 7.371}, "sites": [["Rb", "1a", 0, 0, 0], ["Hg", "1d", "1/3", "2/3", 0.5], ["Ru", "1f", "2/3", "1/3", 0.5], ["Br", "6l", 0.3757, 0.0345, 0.3044]], "relaxed_in": "r²SCAN+rVV10", "starting_structure": "a calculated one from the Alexandria database"}, "ground_state": {"method": "r²SCAN+rVV10", "program": "our DFT code", "energy_above_hull_meV_per_atom": 65, "magnetic_order": "antiferromagnetic"}, "notes_on_the_results": {"notes": ["The basins leave out 7% of the cell, where the density is under 0.001 electrons per bohr³."]}, "run_times": {"this_property": ["Our DFT code, r²SCAN+rVV10 single point with Bader charges (18 atoms, 192 k-points, spin-polarised): 88 s on 16 vCPUs (Intel Xeon)."]}}